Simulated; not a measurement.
{"formula": "TlBaPaS4", "space_group": "I4mm", "property": "effective masses", "method": {"name": "r²SCAN+rVV10 without spin–orbit coupling or phonons, as the bare bands' conductivity masses, averaged over each edge's carriers at 300 K", "program": "The DFT code and BoltzTraP2 26.3.1", "known_error": "We have no test on f bands, whose masses depend strongly on the functional."}, "notes": ["A carrier's mass is the harmonic mean over directions.", "The distance to the next band is the least at one k-point, among the states within 0.1 eV of the edge.", "Values are capped at 50 mₑ. A heavier mass is only rough, and the interpolation's noise can make it far too light.", "In reality an actinide's 5f bands are much changed by spin–orbit coupling and by correlation, which are left out, so the figures for any edge that is made of them are only a rough guide.", "Coordinates of k are in the reciprocal axes of the conventional cell.", "The remaining notes are on the crystal's structure and ground state.", "Few compounds of Pa have been made, so a missing competing phase is likelier than usual.", "The gap in r²SCAN+rVV10 is typically 20 to 30% too narrow, by our tests.", "With spin–orbit coupling a gap in r²SCAN+rVV10 is usually too narrow, so it needn't be nearer the real one than the gap without."], "caution": "Some of these results are doubtful; see the notes after them.", "structure": {"cell": {"a": 5.215, "c": 15.725}, "sites": [["Tl", "2a", 0, 0, 0], ["Ba", "2a", 0, 0, 0.2891], ["Pa", "2a", 0, 0, 0.6451], ["S", "2a", 0, 0, 0.4835], ["S", "2a", 0, 0, 0.8112], ["S", "4b", 0, 0.5, 0.1559]], "relaxed_in": "r²SCAN+rVV10", "starting_structure": "a calculated one from the Alexandria database"}, "values": {"electron_mass_mₑ": 2.8, "electron_masses_by_direction_mₑ": {"in the ab plane": 1.9, "along c": "over 50"}, "electron_density_of_states_mass_mₑ": 5.9, "effective_density_of_conduction_states_at_300_K_per_cm3": 3.6e+20, "conduction_bottom_at": "Γ", "distance_to_the_next_conduction_band_eV": 0.0, "hole_mass_mₑ": 1.0, "hole_masses_by_direction_mₑ": {"in the ab plane": 1.4, "along c": 0.7}, "hole_density_of_states_mass_mₑ": 1.7, "effective_density_of_valence_states_at_300_K_per_cm3": 5.5e+19, "valence_top_at": "zone-boundary point k = (0.5, 0.5, 0)", "distance_to_the_next_valence_band_eV": 0.29}, "ground_state": {"method": "r²SCAN+rVV10", "program": "dft", "energy_above_hull_meV_per_atom": 47, "magnetic_order": "none"}, "notes_on_the_results": {"notes": ["Electrons, whose edge lies at Γ: 1.86 mₑ in the ab plane and 200 along c, with a harmonic mean of 2.77. Their density-of-states mass, with all bands and valleys, is 5.92 mₑ. At the edge's own wavevector, the next band lies 0.48 eV higher. Among the states within 0.1 eV of the edge, that vertical distance falls to zero.", "With spin–orbit coupling the conduction bottom is at the zone-boundary point k = (0.5, 0.5, 0), so the electrons' masses may differ from these."]}, "run_times": {"this_property": ["r²SCAN+rVV10 single point with band energies, 2 runs (7 atoms, 36 k-points): 14 s (bands at 30 k-points) and 19 s (bands at 31 k-points) on 4 vCPUs (Intel Xeon).", "r²SCAN+rVV10 single point with band energies, 4 runs (7 atoms, 36 k-points): from 6 s (bands at 248 k-points) to 15 s (bands at 320 k-points) on 16 vCPUs, summing to 46 s.", "BoltzTraP2, band interpolation and Boltzmann transport (7 atoms, 6 bands, 457 irreducible k-points): 14 s on 4 vCPUs (AMD EPYC).", "Together these used 15 vCPU-minutes."]}}